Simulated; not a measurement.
{"material": "P6₃/mmc V₂AlC(0001) on R-3m Bi₄Se₃(0001)", "family": "joints between two conductors", "design": {"substrate": "Bi4Se3", "film": "V2AlC", "fit": 1}, "method": "One abrupt interface between two stoichiometric slabs in vacuum, at 0 K, with the film strained to the substrate. Indices are on the axes of each space group's standard setting. Each crystal was relaxed beforehand in r²SCAN+rVV10 in VASP. The learned potential PET-MAD ranked its faces and endings, and with D3 chose the arrangement, and but for magnetic metals and some other magnets set the film's thinning and inner displacements and each slab's far face, which DFT holds as they are. r²SCAN+rVV10 in our DFT code (PAW, 480 eV, dipole correction) relaxed up to 6 Å on each side of the interface, and the same atoms of each slab alone, for up to three pairs of endings. The values are those of the pair with the highest work of separation less the cost of its two cuts, which is the potential's less what the bare slabs gain in DFT.", "check_against_measurements": {"summary": "The works were compared with published values for 30 pairs. The 6 pairs of solid elements, whose values rest on estimated surface energies, were 0.27 J/m² off (root mean square), but the 24 of a metal on a carbide, nitride or boride, mostly measured as liquid drops and then raised by 28% (the median by which the solid metals' calculated surface energies exceed their liquids' measured surface tensions), were 1.3 J/m² too high on average, and their differences hardly beat predicting none (1.15 against 1.26 J/m²). The work functions of 41 faces, nearly all of elements, were 0.31 eV off, and 0.11 eV too low on average. Works between other compounds, and the distance, are unchecked. About a fifth of the library was added after this comparison: most of its magnets, ordered alloys and semimetals, every crystal of over 24 atoms, and those with Pr, Nd or a noble gas.", "properties": {"work of separation": {"bar": "missed, with an error in a change of 1.18 J/m², against a bar of 0.45 and 1.44 for predicting no change", "least_change_taken_as_resolved": "1.45 J/m²"}, "contact potential": {"bar": "missed, with an error in a change of 0.41 eV, against a bar of 0.30 and 0.82 for predicting no change", "least_change_taken_as_resolved": "0.45 eV"}}}, "warnings": ["Nothing tests how far the two crystals would react in time, or whether this interface could be grown. Other faces, endings or oxygen contents can give very different values."], "caution": "Some of these results are doubtful; see the notes after them.", "substrate": {"formula": "Bi4Se3", "space_group": "R-3m", "lattice_lengths_A": [4.275, 4.275, 40.73], "face": "(0001)", "cells_in_the_ending": 1, "outer_planes_before_relaxing": "Se, Bi at 1.5 Å", "on_the_relaxed_bare_face": "each element's outermost atom lies at a depth of 0.0 Å for Se and 1.5 Å for Bi", "bare_work_function_eV": 5.0}, "film": {"formula": "V2AlC", "space_group": "P6_3/mmc", "lattice_lengths_A": [2.88, 2.88, 13.097], "face": "(0001)", "cells_in_the_ending": 1, "outer_planes_before_relaxing": "V, C at 1.1 Å, V at 2.3 Å", "on_the_relaxed_bare_face": "each element's outermost atom lies at a depth of 0.0 Å for V, 1.1 Å for C and 4.4 Å for Al", "note": "The lattice lengths are the unstrained crystal's, and the bare levels the strained film's.", "bare_work_function_eV": 4.95}, "fit": "9 cells of V₂AlC(0001) on 4 of Bi₄Se₃(0001), with [1-210] along [1-210], in 63.3 Å² and 100 atoms; the film is strained by −1.0% and −1.0% in the plane and +0.6% along its normal", "values": {"work_of_separation_J_per_m2": 3.01, "shortest_distance_across_A": 2.41, "contact_potential_eV": -0.06}, "standard_errors": {}, "definitions": {"work_of_separation_J_per_m2": "The energy to part the interface into two relaxed slabs, with the film still strained.", "shortest_distance_across_A": "The shortest distance between an atom of the substrate and one of the film.", "contact_potential_eV": "The film's work function less the substrate's, on the bare faces that join."}, "search": ["the learned potential PET-MAD, with D3's dispersion, relaxed 64 placings of 4 pairs of endings, and has a work of separation of 3.41 J/m² for this one", "Bi₄Se₃ ends, before relaxing and in one cell of its face, in Se, Bi at 1.5 Å", "V₂AlC ends, before relaxing and in one cell of its face, in V, C at 1.1 Å, V at 2.3 Å"], "other_endings": ["in the same DFT with Bi₄Se₃ ending in Bi, Bi at 1.7 Å, which ranks 1.30 J/m² behind: contact potential +0.51 eV and work of separation 1.71 J/m², with a bare work function of 4.44 eV for Bi₄Se₃ and V–Bi nearest across (its joined cell's furthest atom, of Bi, moved 0.30 Å)"], "bonding": "shortest distance across 2.41 Å (V–Se, the film's atom first); contacts within 1.17 times their covalent radii and 0.7 Å of both atoms' shortest: V–Se 19.0 per nm² at 2.41–2.58 Å, V–Bi 6.3 per nm² at 2.89–2.91 Å", "structure": {"cell_A": [[8.55, 0.0, 0.0], [-4.275, 7.404, 0.0], [0.0, 0.0, 38.4]], "symbols": "Bi Bi Se Bi Se Bi Se Bi Bi Se Bi Se Bi Se Bi Bi Se Bi Se Bi Se Bi Bi Se Bi Se Bi Se Al V C V Al V C V Al V C V Al V C V Al V C V Al V C V Al V C V Al V C V Al V C V Al V C V Al V C V Al V C V Al V C V Al V C V Al V C V Al V C V Al V C V Al V C V", "substrate_atoms": 28, "positions_from_the_learned_potential_A": [[2.14, 1.23, 6.92], [-2.14, 3.7, 8.67], [0.0, 2.47, 11.27], [2.14, 1.23, 12.77], [0.03, 0.02, 14.44], [-0.59, 2.28, 17.92], [2.18, 1.23, 18.52], [0.0, 4.94, 6.92], [0.0, 0.0, 8.67], [-2.14, 6.17, 11.27], [0.0, 4.94, 12.77], [6.32, 3.65, 14.6], [-2.61, 5.74, 17.92], [0.69, 5.29, 18.53], [6.41, 1.23, 6.92], [2.14, 3.7, 8.67], [4.28, 2.47, 11.27], [6.41, 1.23, 12.77], [4.28, 0.03, 14.58], [4.22, 2.43, 15.87], [5.29, 1.16, 18.58], [4.28, 4.94, 6.92], [4.28, 0.0, 8.67], [2.14, 6.17, 11.27], [4.27, 4.94, 12.77], [2.16, 3.68, 14.59], [3.2, 6.78, 16.83], [3.68, 3.95, 18.58], [0.84, 3.74, 31.48], [0.84, 2.09, 29.27], [-0.59, 2.91, 28.14], [0.84, 3.74, 26.99], [0.84, 2.09, 24.83], [0.85, 3.72, 22.69], [-0.58, 2.92, 21.57], [0.82, 2.06, 20.44], [2.26, 6.21, 31.48], [2.26, 4.56, 29.27], [0.84, 5.38, 28.14], [2.26, 6.21, 26.99], [2.26, 4.56, 24.83], [2.27, 6.2, 22.68], [0.82, 5.37, 21.6], [2.23, 4.6, 20.41], [-0.59, 1.27, 31.48], [3.69, 7.03, 29.27], [6.54, 0.45, 28.14], [-0.59, 1.27, 26.99], [3.69, 7.03, 24.83], [-0.58, 1.26, 22.69], [6.55, 0.43, 21.54], [3.71, 7.03, 20.42], [3.69, 3.74, 31.48], [3.69, 2.09, 29.27], [2.26, 2.91, 28.14], [3.69, 3.74, 26.99], [3.69, 2.09, 24.83], [3.69, 3.72, 22.66], [2.26, 2.92, 21.5], [3.69, 2.1, 20.3], [-3.44, 6.21, 31.48], [5.11, 4.56, 29.27], [3.69, 5.38, 28.14], [-3.44, 6.21, 26.99], [5.11, 4.56, 24.83], [-3.44, 6.21, 22.69], [3.68, 5.39, 21.54], [5.11, 4.59, 20.46], [2.26, 1.27, 31.48], [-2.01, 7.03, 29.27], [0.84, 0.45, 28.14], [2.26, 1.27, 26.99], [-2.01, 7.03, 24.83], [2.29, 1.28, 22.66], [0.83, 0.44, 21.54], [-2.05, 7.04, 20.44], [-2.01, 3.74, 31.48], [6.54, 2.09, 29.27], [5.11, 2.91, 28.14], [-2.01, 3.74, 26.99], [6.54, 2.09, 24.83], [-2.02, 3.73, 22.69], [5.12, 2.92, 21.51], [6.56, 2.07, 20.46], [-0.59, 6.21, 31.48], [-0.59, 4.56, 29.27], [-2.01, 5.38, 28.14], [-0.59, 6.21, 26.99], [-0.59, 4.56, 24.83], [-0.59, 6.22, 22.68], [-2.0, 5.39, 21.57], [-0.58, 4.56, 20.45], [5.11, 1.27, 31.48], [0.84, 7.03, 29.27], [3.69, 0.45, 28.14], [5.11, 1.27, 26.99], [0.84, 7.03, 24.83], [5.1, 1.27, 22.66], [3.7, 0.44, 21.49], [0.86, 6.98, 20.41]], "relaxed_positions_A": [[2.14, 1.23, 6.92], [-2.14, 3.7, 8.67], [0.0, 2.47, 11.27], [2.14, 1.23, 12.77], [0.05, 0.02, 14.48], [-0.58, 2.45, 17.98], [2.12, 1.2, 18.56], [0.0, 4.94, 6.92], [0.0, 0.0, 8.67], [-2.14, 6.17, 11.27], [0.0, 4.94, 12.77], [6.32, 3.65, 14.63], [-2.48, 5.69, 17.97], [0.72, 5.33, 18.55], [6.41, 1.23, 6.92], [2.14, 3.7, 8.67], [4.28, 2.47, 11.27], [6.41, 1.23, 12.77], [4.27, 0.02, 14.61], [4.22, 2.42, 15.84], [5.33, 1.15, 18.6], [4.28, 4.94, 6.92], [4.28, 0.0, 8.67], [2.14, 6.17, 11.27], [4.27, 4.94, 12.77], [2.16, 3.68, 14.62], [3.27, 6.83, 16.89], [3.68, 3.98, 18.6], [0.83, 3.74, 31.52], [0.83, 2.1, 29.31], [-0.59, 2.92, 28.17], [0.83, 3.74, 27.03], [0.83, 2.09, 24.87], [0.85, 3.73, 22.72], [-0.59, 2.93, 21.6], [0.81, 2.07, 20.48], [2.26, 6.21, 31.52], [2.26, 4.56, 29.31], [0.83, 5.39, 28.17], [2.26, 6.21, 27.03], [2.26, 4.56, 24.87], [2.26, 6.2, 22.71], [0.81, 5.37, 21.63], [2.22, 4.6, 20.43], [-0.59, 1.28, 31.52], [3.68, 7.03, 29.31], [6.53, 0.45, 28.17], [-0.59, 1.27, 27.03], [3.68, 7.03, 24.87], [-0.59, 1.28, 22.72], [6.55, 0.44, 21.58], [3.7, 7.03, 20.51], [3.68, 3.74, 31.52], [3.68, 2.1, 29.31], [2.26, 2.92, 28.17], [3.68, 3.74, 27.03], [3.68, 2.09, 24.87], [3.69, 3.73, 22.68], [2.26, 2.92, 21.54], [3.68, 2.1, 20.34], [-3.44, 6.21, 31.52], [5.11, 4.56, 29.31], [3.68, 5.39, 28.17], [-3.44, 6.21, 27.03], [5.11, 4.56, 24.87], [-3.44, 6.2, 22.73], [3.68, 5.39, 21.57], [5.11, 4.57, 20.48], [2.26, 1.28, 31.52], [-2.02, 7.03, 29.31], [0.83, 0.45, 28.17], [2.26, 1.27, 27.03], [-2.02, 7.03, 24.87], [2.28, 1.28, 22.7], [0.83, 0.45, 21.6], [-2.04, 7.04, 20.49], [-2.02, 3.74, 31.52], [6.53, 2.1, 29.31], [5.11, 2.92, 28.17], [-2.02, 3.74, 27.03], [6.53, 2.09, 24.87], [-2.02, 3.74, 22.72], [5.12, 2.92, 21.56], [6.55, 2.08, 20.48], [-0.59, 6.21, 31.52], [-0.59, 4.56, 29.31], [-2.02, 5.39, 28.17], [-0.59, 6.21, 27.03], [-0.59, 4.56, 24.87], [-0.59, 6.22, 22.72], [-2.01, 5.39, 21.6], [-0.59, 4.56, 20.46], [5.11, 1.28, 31.52], [0.83, 7.03, 29.31], [3.68, 0.45, 28.17], [5.11, 1.27, 27.03], [0.83, 7.03, 24.87], [5.11, 1.27, 22.69], [3.69, 0.44, 21.55], [0.85, 7.0, 20.44]], "largest_force_eV_per_A": 0.039}, "notes_on_the_results": {"warnings": ["Bi₄Se₃ has few states at its Fermi level, which its faces, strain or doping can therefore move, and it's calculated without spin–orbit coupling.", "The joined cell has rearranged, moving an atom of Bi in Bi₄Se₃ by 1.6 Å, and another search could end elsewhere.", "The crystals have begun to react or mix, and the values include that. These atoms have lost at least half of their shortest bonds to their own crystal, and are bonded to the other: 2 Bi of Bi₄Se₃ (from Se to V).", "In the joined cell, through much of the slab of Bi₄Se₃, some distances between neighbours have changed by about 0.5 Å beyond any strain, so it may no longer have the structure that is named."]}, "run_times": ["structure search with the learned potential PET-MAD and D3 (100 atoms): 178 s on 16 vCPUs (AMD EPYC).", "r²SCAN+rVV10 relaxation of a slab in our DFT code, 5 runs (28 to 100 atoms): 13 to 187 s each on 16 vCPUs (AMD EPYC, Intel Xeon).", "r²SCAN+rVV10 single point of a slab in our DFT code, 2 runs (100 atoms): 187 to 415 s each on 60 vCPUs (AMD EPYC, Intel Xeon).", "r²SCAN+rVV10 single point of a slab in our DFT code, 3 runs (28 to 72 atoms): 52 to 177 s each on 16 vCPUs (AMD EPYC, Intel Xeon)."]}